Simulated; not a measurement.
{"material": "amorphous Sc₀.₇Si₀.₃O₁.₆₅ on 4H-SiC", "family": "amorphous insulators on GaN and silicon carbide", "design": {"channel": "4H-SiC", "host": "Sc", "guest": "Si", "share": 0.3, "nitrogen": 0}, "what": "one cell of amorphous Sc₀.₇Si₀.₃O₁.₆₅", "formula": "Sc28O66Si12", "method": "Quenched from the melt with the learned potential PET-MAD, which also gave the vibrations, and relaxed with its cell in r²SCAN (our DFT code). The gap with vibrations is from one snapshot, so its difference from the gap at rest is noisy. A gap is at Γ. It passes over one filled level for every 20 anions, and up to as many empty ones that are spread over fewer than ten atoms. Our DFT code is version 0.2.0, and VASP is version 6.6.1, in our patched build r10. PET-MAD gives forces in two ways, as the gradient of its energy and by a quicker direct prediction, which needn't agree with it. This cell was quenched with the gradient, and the glasses in the method's own check against measurements with the direct forces. The optical permittivity is from r²SCAN in VASP.", "check_against_measurements": {"summary": "Barriers for holes were compared with 18 photoemission values from three groups, mostly of simple oxides on GaN. A change of insulator within one group's values was 0.63 eV off, against 1.03 eV for predicting no change, but among the metal oxides alone it was hardly better than predicting no change. Barriers for electrons failed the same check (1.6 eV off, no better than no change), and oxynitrides, the interface's own dipole and the other properties are unchecked.", "properties": {"barrier for holes": {"bar": "missed, with an error in a change of 0.63 eV, where 0.5 was allowed and predicting no change gives 1.03", "least_change_taken_as_resolved": "0.65 eV"}}, "failed": {"barrier for electrons": "an error in a change of 1.63 eV, against a bar of 0.50 and 1.60 for predicting no change"}}, "known_limit": "Against 12 measured cases on GaN and SiC, ten of this method's conduction edges were within about 0.8 eV, as often high as low. MgO's was about 3 eV too low, and that of an oxide of Al and Ti 1.5 eV too high. So a change in the barrier for electrons between insulators was no better than predicting none.", "caveats": ["By our own rule, a cell is partly crystallised if its cations' strongest Bragg peak is over half a perfect crystal's. Glassy ones have 0.15 to 0.4 of it, and some lie between.", "The hybrid's gaps of these glasses can miss those of real films by about 2 eV either way. Silica's is 9.9 eV against a measured 8.9 (Afanas'ev and Stesmans, 2000), and MgO's barriers on GaN are 2.3 eV for holes and 0.1 for electrons, against a measured 1.2 and 2.8 (Supardan and colleagues, 2019)."], "quench_ps": 14.4, "partly_crystallised": false, "density_g_cm3": 3.296, "optical_permittivity_zz": 3.514, "gap_ev": {"r2scan": 4.658, "hse06": 5.866, "dielectric_dependent_pbe0": 6.967, "dielectric_dependent_pbe0_with_vibrations": 6.628}, "cations": {"Sc": {"anions_around": 5.893, "median_bond_angstrom": 2.123}, "Si": {"anions_around": 4.0, "median_bond_angstrom": 1.631}}, "largest_force_left_ev_angstrom": 0.024, "structure_from_learned_potential": {"lattice_angstrom": [[11.006, 0.0, 0.0], [0.0, 11.006, 0.0], [0.0, 0.0, 11.006]], "sites_fractional": [["O", 0.4293, 0.9786, 0.5375], ["Sc", 0.6547, 0.1419, 0.4681], ["Sc", 0.8873, 0.9238, 0.4545], ["Si", 0.0107, 0.6501, 0.5583], ["Sc", 0.6125, 0.6712, 0.096], ["Sc", 0.5423, 0.9324, 0.8884], ["O", 0.4011, 0.4814, 0.5493], ["O", 0.3075, 0.458, 0.9762], ["O", 0.477, 0.9182, 0.2715], ["O", 0.5259, 0.55, 0.9429], ["O", 0.4992, 0.3292, 0.0831], ["O", 0.21, 0.842, 0.1697], ["Si", 0.6058, 0.861, 0.3291], ["Si", 0.3791, 0.579, 0.9233], ["O", 0.6452, 0.8989, 0.729], ["Si", 0.7883, 0.1083, 0.9834], ["Sc", 0.8338, 0.5403, 0.7899], ["Sc", 0.4472, 0.5907, 0.3722], ["Sc", 0.7712, 0.2691, 0.7112], ["Sc", 0.7211, 0.6386, 0.4977], ["O", 0.2019, 0.9681, 0.3948], ["O", 0.1074, 0.6878, 0.667], ["O", 0.7002, 0.2068, 0.0442], ["O", 0.8652, 0.562, 0.3524], ["O", 0.3114, 0.142, 0.1903], ["Sc", 0.1395, 0.6955, 0.0599], ["Sc", 0.3669, 0.0512, 0.3543], ["O", 0.9568, 0.8073, 0.0705], ["O", 0.6852, 0.8019, 0.218], ["Si", 0.8027, 0.4754, 0.0949], ["O", 0.6838, 0.4366, 0.7411], ["O", 0.6227, 0.503, 0.4243], ["Si", 0.0629, 0.3301, 0.6951], ["O", 0.2924, 0.6783, 0.4411], ["O", 0.9555, 0.9379, 0.8605], ["Sc", 0.517, 0.5119, 0.6927], ["O", 0.878, 0.6117, 0.6131], ["Sc", 0.2485, 0.572, 0.6035], ["Sc", 0.0333, 0.145, 0.9236], ["O", 0.5395, 0.2526, 0.5869], ["O", 0.3988, 0.1178, 0.7361], ["O", 0.9337, 0.4209, 0.1336], ["O", 0.0872, 0.3097, 0.9772], ["Sc", 0.1414, 0.0901, 0.511], ["Sc", 0.5363, 0.8263, 0.6121], ["O", 0.8575, 0.7088, 0.8615], ["O", 0.7015, 0.4166, 0.1852], ["O", 0.7143, 0.9915, 0.9357], ["O", 0.9633, 0.8988, 0.2893], ["Sc", 0.4106, 0.316, 0.4506], ["O", 0.6135, 0.2091, 0.8142], ["O", 0.6038, 0.6599, 0.6437], ["O", 0.8142, 0.3068, 0.5303], ["O", 0.7325, 0.2247, 0.3306], ["O", 0.3156, 0.2128, 0.9724], ["O", 0.9126, 0.0828, 0.0632], ["O", 0.2096, 0.9864, 0.6584], ["Sc", 0.0388, 0.495, 0.319], ["O", 0.1757, 0.4234, 0.7059], ["Sc", 0.3927, 0.823, 0.1194], ["Sc", 0.8727, 0.7292, 0.2533], ["O", 0.0857, 0.536, 0.4963], ["O", 0.0666, 0.6595, 0.2389], ["O", 0.3858, 0.4201, 0.3043], ["Sc", 0.1658, 0.7864, 0.3515], ["O", 0.5405, 0.8, 1.0], ["O", 0.4093, 0.8799, 0.7473], ["O", 0.0231, 0.7677, 0.47], ["O", 0.9599, 0.1058, 0.4425], ["O", 0.156, 0.0479, 0.0249], ["O", 0.7703, 0.4463, 0.9544], ["Sc", 0.3307, 0.3461, 0.1441], ["Si", 0.9525, 0.8005, 0.9226], ["Sc", 0.2578, 0.3321, 0.8553], ["Si", 0.9356, 0.2491, 0.4655], ["O", 0.754, 0.1055, 0.6252], ["O", 0.4374, 0.3489, 0.7846], ["O", 0.0515, 0.2714, 0.5595], ["O", 0.853, 0.1616, 0.8546], ["O", 0.3624, 0.591, 0.7739], ["O", 0.3179, 0.6899, 0.0], ["O", 0.793, 0.6202, 0.1134], ["O", 0.9565, 0.3344, 0.3512], ["O", 0.2829, 0.189, 0.4663], ["Sc", 0.0352, 0.9579, 0.1429], ["Sc", 0.5975, 0.3626, 0.9372], ["Sc", 0.085, 0.8624, 0.7243], ["Si", 0.358, 0.9922, 0.6663], ["O", 0.9421, 0.9259, 0.6319], ["O", 0.6755, 0.9712, 0.4047], ["O", 0.3952, 0.987, 0.014], ["O", 0.0635, 0.5486, 0.9861], ["O", 0.7964, 0.7762, 0.4206], ["O", 0.5611, 0.757, 0.4307], ["Sc", 0.7672, 0.4063, 0.3624], ["Sc", 0.803, 0.9836, 0.7489], ["O", 0.9332, 0.3822, 0.7423], ["O", 0.1573, 0.4217, 0.1792], ["Sc", 0.6123, 0.2447, 0.1987], ["Si", 0.4979, 0.2268, 0.7256], ["Si", 0.0652, 0.426, 0.0627], ["Si", 0.2974, 0.0911, 0.0508], ["O", 0.4686, 0.6662, 0.2049], ["O", 0.5033, 0.1844, 0.3517], ["O", 0.0967, 0.7735, 0.8925], ["O", 0.1145, 0.2116, 0.7704]]}, "structure_after_r2scan": {"lattice_angstrom": [[10.905, -0.077, 0.226], [-0.077, 11.238, 0.036], [0.226, 0.036, 10.904]], "sites_fractional": [["O", 0.4412, 0.9902, 0.534], ["Sc", 0.634, 0.1261, 0.473], ["Sc", 0.892, 0.9274, 0.45], ["Si", 0.0135, 0.6502, 0.5654], ["Sc", 0.6133, 0.6793, 0.086], ["Sc", 0.5419, 0.9366, 0.8789], ["O", 0.3894, 0.4807, 0.5359], ["O", 0.3163, 0.4607, 0.977], ["O", 0.4712, 0.9153, 0.2684], ["O", 0.5298, 0.5606, 0.9454], ["O", 0.5061, 0.3291, 0.0827], ["O", 0.2057, 0.8437, 0.1623], ["Si", 0.5983, 0.8578, 0.3243], ["Si", 0.384, 0.5825, 0.9172], ["O", 0.6556, 0.8976, 0.7179], ["Si", 0.7904, 0.1001, 0.9833], ["Sc", 0.8356, 0.5306, 0.7966], ["Sc", 0.4322, 0.5948, 0.3663], ["Sc", 0.7738, 0.268, 0.7141], ["Sc", 0.7318, 0.6382, 0.5025], ["O", 0.198, 0.9638, 0.4014], ["O", 0.1081, 0.6866, 0.6733], ["O", 0.7089, 0.1891, 0.0614], ["O", 0.8567, 0.5625, 0.3606], ["O", 0.3093, 0.1422, 0.1867], ["Sc", 0.1406, 0.6948, 0.0563], ["Sc", 0.3593, 0.0523, 0.3514], ["O", 0.9486, 0.8032, 0.0719], ["O", 0.6861, 0.8039, 0.2141], ["Si", 0.7956, 0.4733, 0.105], ["O", 0.6862, 0.4362, 0.7428], ["O", 0.6265, 0.4902, 0.4709], ["Si", 0.0658, 0.3273, 0.6939], ["O", 0.285, 0.6795, 0.4335], ["O", 0.9396, 0.9118, 0.8449], ["Sc", 0.5329, 0.4996, 0.6528], ["O", 0.8777, 0.6146, 0.6228], ["Sc", 0.2504, 0.5722, 0.6125], ["Sc", 0.0386, 0.1566, 0.9295], ["O", 0.5328, 0.2547, 0.5853], ["O", 0.4094, 0.1109, 0.7441], ["O", 0.931, 0.4277, 0.1358], ["O", 0.0907, 0.3158, 0.9834], ["Sc", 0.1288, 0.0805, 0.5218], ["Sc", 0.5447, 0.8254, 0.6047], ["O", 0.8544, 0.6882, 0.8764], ["O", 0.7005, 0.4119, 0.205], ["O", 0.7122, 0.9937, 0.9252], ["O", 0.9731, 0.8928, 0.2893], ["Sc", 0.4007, 0.3116, 0.4485], ["O", 0.6122, 0.2179, 0.8177], ["O", 0.6018, 0.6621, 0.6429], ["O", 0.8256, 0.3132, 0.5392], ["O", 0.7237, 0.2245, 0.3494], ["O", 0.318, 0.2193, 0.9677], ["O", 0.9158, 0.0669, 0.0545], ["O", 0.2169, 0.9865, 0.6645], ["Sc", 0.0356, 0.5007, 0.3233], ["O", 0.1768, 0.4229, 0.703], ["Sc", 0.3924, 0.8276, 0.1137], ["Sc", 0.8684, 0.7279, 0.2525], ["O", 0.0826, 0.5378, 0.4998], ["O", 0.0609, 0.6621, 0.2394], ["O", 0.3882, 0.4179, 0.3003], ["Sc", 0.1592, 0.7909, 0.3491], ["O", 0.5416, 0.8085, 0.9941], ["O", 0.4149, 0.8793, 0.7397], ["O", 0.0229, 0.7699, 0.4823], ["O", 0.9594, 0.111, 0.4314], ["O", 0.1584, 0.0525, 0.0191], ["O", 0.7627, 0.4417, 0.9648], ["Sc", 0.3333, 0.348, 0.1413], ["Si", 0.9464, 0.7877, 0.9232], ["Sc", 0.259, 0.3425, 0.8554], ["Si", 0.9392, 0.2496, 0.4635], ["O", 0.7469, 0.1111, 0.6233], ["O", 0.4369, 0.3521, 0.7781], ["O", 0.0527, 0.2648, 0.5605], ["O", 0.8597, 0.158, 0.8535], ["O", 0.3677, 0.5849, 0.7675], ["O", 0.3198, 0.6915, 0.9931], ["O", 0.7846, 0.6147, 0.1223], ["O", 0.9588, 0.3384, 0.3503], ["O", 0.2758, 0.1817, 0.4695], ["Sc", 0.039, 0.9502, 0.1333], ["Sc", 0.5873, 0.3801, 0.9277], ["Sc", 0.0862, 0.8623, 0.7212], ["Si", 0.3656, 0.9943, 0.6656], ["O", 0.9688, 0.9596, 0.6191], ["O", 0.6665, 0.9626, 0.4043], ["O", 0.3964, 0.9926, 0.008], ["O", 0.0706, 0.5489, 0.9828], ["O", 0.7982, 0.7808, 0.4243], ["O", 0.5544, 0.7497, 0.4233], ["Sc", 0.7638, 0.4002, 0.3817], ["Sc", 0.8066, 0.9906, 0.7421], ["O", 0.9365, 0.3779, 0.7486], ["O", 0.1576, 0.4305, 0.181], ["Sc", 0.6148, 0.2461, 0.2045], ["Si", 0.4978, 0.2283, 0.7289], ["Si", 0.0665, 0.432, 0.0661], ["Si", 0.3003, 0.0971, 0.0449], ["O", 0.4652, 0.6713, 0.1981], ["O", 0.4951, 0.1826, 0.3491], ["O", 0.0959, 0.7757, 0.8946], ["O", 0.1212, 0.2158, 0.7714]]}, "run_times": ["r²SCAN and HSE06 on the channel's crystal in our DFT code (8 atoms): 8 s on 16 vCPUs (Intel Xeon).", "melt and quench of the insulator on the channel with PET-MAD, 10 runs (286 atoms): 1,022 to 4,413 s each on 16 vCPUs (AMD EPYC, Intel Xeon).", "r²SCAN relaxation of the stack in our DFT code, 10 runs (382 atoms): 162 to 397 s each on 16 vCPUs (AMD EPYC, Intel Xeon).", "melt, quench and vibrations of the glass with PET-MAD, on its energy's gradient, 6 runs (106 atoms): 4,862 to 5,026 s each on 4 vCPUs (AMD EPYC).", "r²SCAN relaxation of the glass in our DFT code, 6 runs (106 atoms): 108 to 220 s each on 16 vCPUs (AMD EPYC, Intel Xeon).", "levels of the glass in our DFT code, once with HSE06 and twice with dielectric-dependent PBE0, 6 runs (106 atoms): 182 to 493 s each on 16 vCPUs (AMD EPYC, Intel Xeon)."]}